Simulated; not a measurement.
{"material": "amorphous In₆₄Zn₂₁Ga₉Sn₆ oxide", "family": "amorphous oxide semiconductors", "design": {"base": "In", "second": "Ga", "second_percent": 9, "third": "Sn", "third_percent": 6, "fourth": "Zn", "fourth_percent": 21}, "nominal_atomic_percent": {"Ga": 3.71, "In": 26.39, "O": 58.76, "Sn": 2.47, "Zn": 8.66}, "method": "One cell of this glass, which learned potentials quenched from the melt and DFT then relaxed. One cell's values scatter about the glass's. Springs kept the hot anions from pairing. So fast a quench leaves more disorder than a real glass has, and the composition may really crystallise or unmix. VASP then calculated the cells in r²SCAN+rVV10 at one k-point, without spin. A cell counts as relaxed if no force is over 0.15 eV/Å. A learned potential proposes how the ions follow a strain or a field, and directions in which it slides are pinned. That can leave one cell's modulus a fifth too high. The moduli are Voigt's averages, an upper bound. Neighbours are counted within 1.32 times the cation's usual distance to its three nearest anions, and their means are over the cations. The mean bond length averages each kind of bond's median. The formation energy is from the elements' crystals and molecules, whose runs had their own cutoff and k-meshes, with no correction. The electrons' responses are plain r²SCAN's. ε∞ is from our DFT code, by perturbation theory on a 3×3×3 mesh, with the cells as VASP had relaxed them. The ions' part of κ is VASP's, with Born charges from a finite field at one k-point. The spectrum is VASP's, of independent electrons on a 3×3×3 mesh, with the empty bands raised by HSE06's shift. Tauc's line is fitted where α is 30,000 to 200,000 per cm, and no gap is given where it ends well below the cells' lowest transitions. The index is at 633 nm, from our DFT code's ε∞, with that spectrum's dispersion.", "check_against_measurements": {"summary": "Against measurements on dense films and bulk glasses of oxides and oxynitrides, this method's mean error, and its root-mean-square error in a change, were: density 1% low and 5% (45 cases); Young's modulus 18% low and 21% (29 cases); index 1% high and 3% (34 cases); dielectric constant κ 3% low and 37% (76 cases); Tauc gap 13% low and 23% (31 cases, and 1 with no value). Over amorphous materials of all sorts, they were 1% high and 2% for 50 bond lengths, and 1% high and 13% for 53 coordination numbers. No formation energy or thermal conductivity was compared. Those cases had ε∞ from VASP's finite field at one k-point, so the index and κ with our DFT code's ε∞ haven't been compared with measurements.", "properties": {"density": {"bar": "met", "least_change_taken_as_resolved": "12%"}, "Young's modulus": {"bar": "missed, with an error in a change of 21% (23% among films), against a bar of 11% and 64% for predicting no change", "least_change_taken_as_resolved": "26%"}, "refractive index": {"bar": "missed, with an error in a change of 4.1% among films, against a bar of 3.5% and 19% for predicting no change", "least_change_taken_as_resolved": "7%"}, "dielectric constant κ": {"bar": "missed, with an error in a change of 37% (45% among films), against a bar of 15% and 90% for predicting no change", "least_change_taken_as_resolved": "57%"}, "mean bond length": {"bar": "missed, with an error in a change of 2.7% among films, against a bar of 2% and 22% for predicting no change", "least_change_taken_as_resolved": "4%"}, "mean coordination number": {"bar": "missed, with an error in a change of 13% (15% among films), against a bar of 10% and 69% for predicting no change", "least_change_taken_as_resolved": "17%"}}}, "atoms_in_the_cell": {"Ga": 3, "In": 27, "O": 60, "Sn": 3, "Zn": 9}, "density_g_per_cm3": 6.667, "youngs_modulus_gpa": 125.491, "mean_coordination": 5.429, "mean_bond_length_angstrom": 2.127, "formation_energy_ev_per_atom": -1.771, "static_dielectric_constant": 16.265, "refractive_index": 2.198, "bulk_modulus_gpa": 133.087, "shear_modulus_gpa": 46.726, "electronic_dielectric_constant": 4.493, "hse06_gap_between_levels_at_gamma_ev": 1.986, "failures": [], "structure_from_the_learned_potential": {"cubic_cell_side_angstrom": 10.968, "positions_angstrom": {"Ga": [[9.229, 3.124, 2.524], [9.18, 10.333, 3.532], [6.682, 1.211, 2.554]], "In": [[5.982, 3.887, 4.161], [10.368, 5.026, 5.735], [2.367, 2.56, 7.554], [1.414, 10.629, 2.022], [10.617, 7.763, 3.555], [7.329, 10.616, 8.646], [3.64, 5.099, 10.152], [4.089, 10.634, 7.699], [1.129, 10.242, 9.321], [3.228, 8.221, 4.454], [1.408, 7.89, 7.28], [5.571, 2.831, 7.781], [4.471, 5.869, 7.071], [4.92, 9.705, 2.024], [9.34, 5.772, 0.921], [2.604, 5.104, 4.83], [1.346, 5.216, 2.247], [4.441, 8.494, 10.043], [8.597, 2.097, 5.612], [4.89, 6.594, 2.015], [10.308, 1.783, 8.169], [0.788, 2.698, 0.174], [3.692, 0.468, 4.595], [7.919, 8.742, 0.983], [1.446, 7.532, 10.853], [0.859, 2.436, 4.656], [7.269, 7.27, 4.174]], "O": [[2.683, 0.819, 8.882], [5.91, 8.201, 0.846], [10.582, 9.655, 2.529], [1.087, 8.609, 4.983], [8.395, 8.728, 7.866], [4.455, 4.45, 5.478], [9.447, 3.516, 7.097], [8.21, 7.142, 10.565], [8.659, 0.564, 7.25], [5.002, 6.63, 8.944], [1.683, 9.575, 0.25], [8.055, 4.081, 1.321], [3.063, 6.376, 3.165], [8.309, 10.209, 10.463], [2.194, 1.425, 1.099], [6.326, 5.645, 3.205], [9.916, 5.331, 9.804], [5.298, 0.351, 3.331], [0.288, 9.758, 7.317], [7.745, 10.485, 2.379], [3.941, 1.608, 6.394], [2.227, 3.533, 3.374], [2.889, 6.838, 6.143], [9.799, 0.47, 4.842], [10.854, 0.821, 10.124], [5.321, 2.936, 2.38], [9.915, 1.528, 1.763], [5.695, 9.272, 8.419], [7.842, 6.021, 8.173], [1.658, 0.648, 4.061], [6.847, 3.346, 6.14], [0.873, 3.167, 9.041], [9.983, 3.298, 4.284], [4.405, 2.82, 10.812], [2.801, 8.993, 8.591], [5.312, 8.192, 3.54], [5.473, 5.295, 0.399], [0.506, 5.898, 4.139], [7.041, 1.543, 0.759], [2.28, 4.276, 0.612], [8.867, 8.831, 4.712], [1.358, 4.005, 6.129], [8.686, 7.347, 2.398], [10.765, 6.43, 7.35], [3.059, 9.713, 2.956], [8.778, 2.249, 9.584], [3.873, 4.051, 8.193], [0.771, 1.424, 6.618], [4.565, 10.376, 0.085], [3.455, 7.1, 0.388], [8.597, 5.82, 5.032], [6.648, 3.913, 9.417], [7.662, 2.366, 3.634], [0.245, 6.824, 1.448], [6.15, 6.769, 6.088], [3.673, 9.795, 5.838], [5.711, 0.928, 8.444], [10.643, 4.049, 1.526], [10.966, 8.234, 9.486], [2.039, 6.21, 9.198]], "Sn": [[9.411, 7.18, 8.827], [8.957, 0.997, 0.133], [6.248, 3.412, 0.466]], "Zn": [[0.605, 5.057, 8.755], [9.384, 9.757, 6.469], [3.721, 1.028, 10.574], [6.636, 6.01, 9.859], [0.796, 10.538, 5.559], [6.653, 7.854, 7.539], [3.405, 2.912, 1.766], [8.577, 4.094, 8.926], [7.48, 5.233, 6.442]]}}, "structure_relaxed_by_dft": {"cubic_cell_side_angstrom": 10.91, "positions_angstrom": {"Ga": [[9.179, 3.099, 2.524], [9.122, 10.303, 3.499], [6.618, 1.219, 2.531]], "In": [[5.946, 3.853, 4.139], [10.315, 5.009, 5.715], [2.355, 2.555, 7.514], [1.389, 10.572, 2.002], [10.536, 7.713, 3.537], [7.289, 10.552, 8.606], [3.618, 5.078, 10.089], [4.068, 10.573, 7.659], [1.116, 10.188, 9.267], [3.208, 8.179, 4.422], [1.414, 7.844, 7.239], [5.529, 2.81, 7.745], [4.444, 5.838, 7.047], [4.916, 9.653, 2.016], [9.285, 5.732, 0.908], [2.59, 5.072, 4.812], [1.345, 5.192, 2.23], [4.414, 8.448, 9.991], [8.547, 2.087, 5.594], [4.869, 6.553, 2.001], [10.257, 1.766, 8.129], [0.794, 2.692, 0.155], [3.66, 0.498, 4.571], [7.891, 8.693, 0.982], [1.429, 7.493, 10.79], [0.84, 2.414, 4.632], [7.223, 7.24, 4.158]], "O": [[2.657, 0.82, 8.828], [5.883, 8.137, 0.818], [10.497, 9.587, 2.474], [1.068, 8.55, 4.942], [8.353, 8.7, 7.827], [4.433, 4.406, 5.463], [9.405, 3.509, 7.073], [8.167, 7.112, 10.505], [8.602, 0.577, 7.211], [4.966, 6.588, 8.913], [1.694, 9.527, 0.241], [8.01, 4.045, 1.302], [3.054, 6.334, 3.149], [8.293, 10.14, 10.403], [2.184, 1.418, 1.089], [6.293, 5.604, 3.194], [9.886, 5.312, 9.753], [5.285, 0.327, 3.367], [0.281, 9.706, 7.285], [7.671, 10.419, 2.35], [3.939, 1.614, 6.365], [2.217, 3.498, 3.364], [2.883, 6.806, 6.107], [9.769, 0.485, 4.81], [10.81, 0.817, 10.101], [5.294, 2.888, 2.359], [9.846, 1.465, 1.819], [5.66, 9.214, 8.362], [7.795, 6.01, 8.119], [1.642, 0.64, 4.019], [6.808, 3.31, 6.115], [0.869, 3.151, 8.985], [9.92, 3.298, 4.28], [4.378, 2.809, 10.717], [2.793, 8.945, 8.54], [5.295, 8.15, 3.53], [5.447, 5.256, 0.403], [0.506, 5.859, 4.116], [7.004, 1.522, 0.728], [2.271, 4.258, 0.6], [8.799, 8.801, 4.685], [1.349, 3.996, 6.123], [8.63, 7.281, 2.39], [10.703, 6.418, 7.305], [3.041, 9.647, 2.912], [8.753, 2.249, 9.559], [3.837, 4.034, 8.154], [0.774, 1.412, 6.58], [4.567, 10.328, 0.079], [3.424, 7.049, 0.391], [8.558, 5.815, 5.018], [6.619, 3.899, 9.34], [7.616, 2.348, 3.626], [0.229, 6.79, 1.44], [6.099, 6.726, 6.041], [3.622, 9.757, 5.801], [5.677, 0.922, 8.433], [10.593, 4.003, 1.514], [10.876, 8.223, 9.472], [2.033, 6.208, 9.099]], "Sn": [[9.361, 7.158, 8.776], [8.924, 0.979, 0.151], [6.217, 3.381, 0.427]], "Zn": [[0.614, 5.031, 8.67], [9.34, 9.71, 6.427], [3.693, 1.018, 10.515], [6.604, 5.998, 9.823], [0.809, 10.468, 5.524], [6.63, 7.807, 7.483], [3.389, 2.883, 1.76], [8.546, 4.084, 8.876], [7.43, 5.191, 6.409]]}}, "run_times": ["r²SCAN response to a field in our DFT code, 4 runs (97 to 102 atoms): 29 to 30 s each on one H100."]}